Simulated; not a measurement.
{"formula": "LiInTeS4", "space_group": "Imma", "property": "band gap", "method": {"name": "HSE06, without phonons or spin–orbit coupling, but for the values that name the coupling", "program": "dft", "known_error": "In our tests on 150 semiconductors to which it gave 1 to 4 eV, HSE06 missed the measured gap by 0.3 eV on average, and was up to about 1 eV too narrow in ionic ones."}, "notes": ["The change that spin–orbit coupling makes to the gap is from HSE06 made self-consistent with it.", "In our tests on 16 gaps under 4 eV, HSE06 with the coupling was 0.2 eV narrower than measured on average, and it can be 1 eV narrower in an ionic crystal.", "Coordinates of k are in the reciprocal axes of the conventional cell."], "structure": {"cell": {"a": 7.599, "b": 7.692, "c": 10.993}, "sites": [["Li", "4e", 0, 0.25, 0.6373], ["In", "4c", 0.25, 0.25, 0.25], ["Te", "4a", 0, 0, 0], ["S", "8h", 0, 0.0169, 0.2431], ["S", "8i", 0.2457, 0.25, 0.0066]], "relaxed_in": "r²SCAN", "starting_structure": "a calculated one from the Alexandria database"}, "values": {"band_gap_eV": 1.3, "gap_type": "indirect", "valence_top_at": "zone-boundary point k = (0, 0, 1)", "conduction_bottom_at": "zone-boundary point k = (0.5, 0, 0.5)", "least_direct_gap_eV": 1.8, "least_direct_gap_at": "zone-boundary point k = (0.5, 0, 0.5)", "band_gap_with_spin_orbit_eV": 1.24, "least_direct_gap_with_spin_orbit_eV": 1.74}, "ground_state": {"method": "r²SCAN", "program": "dft", "energy_above_hull_meV_per_atom": 50, "band_gap_eV": 0.96, "band_gap_with_spin_orbit_eV": 0.91, "magnetic_order": "none"}, "run_times": {"this_property": ["HSE06 single point with band energies, 2 runs (14 atoms): 15 s (16 k-points, bands at 1 k-point) and 28 s (48 k-points, bands at 4 k-points) on 16 vCPUs (Intel Xeon).", "HSE06+SOC single point with band energies (14 atoms, 16 k-points, bands at 1 k-point): 85 s on 16 vCPUs (Intel Xeon).", "Together these used 34 vCPU-minutes."]}}